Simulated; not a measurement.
{"formula": "Cs2PO3F", "space_group": "Pnma", "property": "orbital make-up of the electronic states", "method": {"name": "r²SCAN, with Löwdin's projections of the states", "program": "our DFT code", "known_error": "In our tests on 61 crystals, our DFT code and VASP agreed within 0.05 eV on a centre and 1 point on a share nine times in ten, but another choice of orbitals often changes a share by 10 to 60% of itself, and typically moves a centre by 0.1 eV, or by 0.3 for an early metal's d and 0.7 for a metal's p."}, "notes": ["Our DFT code projects the states on free atoms' orbitals, made orthogonal by Löwdin's method, and our own script averages over energy, so counts and shares are approximate.", "A shell's centre is the mean energy of the middle 80% of its filled states, over all its element's atoms, and its marks are the means around their 10% and 90% points. Its count includes its share of the bonds, so a formally empty shell has one too.", "What a shell has below the lowest energy that is counted, as in the 2s bands of N, O and F, is left out, so its count can be short.", "Energies are from the valence-band top, and states are counted down to −12 eV, or −17 for Cs 5p. A shell may have gaps between its marks, so its centre is a mean and needn't be a level. Weight in a distant band can pull a mark far out, and the centre too.", "The shares of the highest filled and the lowest empty state are means over any states that are degenerate with them. Those within 0.3 eV can differ, since a flatter band nearby can outweigh that state.", "The empty d shell of Cs isn't projected on, so the other atoms' shares take in part of that weight.", "These states are calculated without spin–orbit coupling, which would split Cs 5p.", "The remaining notes are on the crystal's structure and ground state.", "The gap in r²SCAN is typically 20 to 30% too narrow, by our tests."], "caution": "Some of these results are doubtful; see the notes after them.", "structure": {"cell": {"a": 8.353, "b": 6.374, "c": 11.019}, "sites": [["Cs", "4c", 0.0023, 0.25, 0.213], ["Cs", "4c", 0.3281, 0.25, 0.9167], ["P", "4c", 0.2523, 0.25, 0.5835], ["O", "4c", 0.2021, 0.25, 0.4516], ["O", "8d", 0.2156, 0.0499, 0.6514], ["F", "4c", 0.4498, 0.25, 0.5767]], "relaxed_in": "r²SCAN", "starting_structure": "a measured one from the Crystallography Open Database"}, "values": {"filled_shells": {"Cs 5p": {"electrons_per_atom": 5.9, "centre_eV": -6.44, "lower_mark_eV": -6.9, "upper_mark_eV": -5.3}, "P 3p": {"electrons_per_atom": 1.1, "centre_eV": -4.4, "lower_mark_eV": -7.5, "upper_mark_eV": -2.1}, "O 2p": {"electrons_per_atom": 5.1, "centre_eV": -2.0, "lower_mark_eV": -5.2, "upper_mark_eV": -0.3}, "F 2p": {"electrons_per_atom": 5.6, "centre_eV": -5.24, "lower_mark_eV": -8.2, "upper_mark_eV": -2.8}}, "shares_within_0.3_eV_of_the_valence_band_top_percent": {"O 2p": 98, "the rest": 2}, "shares_within_0.3_eV_of_the_conduction_band_bottom_percent": {"O 2p": 1, "P 3p": 1, "the rest": 97}, "shares_of_the_highest_filled_state_percent": {"O 2p": 99, "the rest": 1}, "shares_of_the_lowest_empty_state_percent": {"P 3p": 1, "the rest": 98}}, "ground_state": {"method": "r²SCAN", "program": "our DFT code", "energy_above_hull_meV_per_atom": 0, "magnetic_order": "none"}, "notes_on_the_results": {"notes": ["The highest energy at which Cs 5p holds most of the states is −5.88 eV, and the next band begins 0.45 eV above that.", "The rest of the states lies in shells that aren't named, such as most elements' outer s, or in no orbital, as between the atoms. At the conduction-band bottom it is so large that the named shells are a poor description. Most metals' empty p shells aren't projected on, so their neighbours' counts and shares take in part of that weight."]}, "run_times": {"this_property": ["Our DFT code, r²SCAN single point with density of states (28 atoms, 36 k-points, 315-point k-mesh for the density of states): 48 s on 16 vCPUs (AMD EPYC)."]}}